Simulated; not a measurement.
{"formula": "C4H3N3", "space_group": "Pc", "property": "refractive index and optical absorption", "method": {"name": "r²SCAN+rVV10 by independent particles, moved to HSE06's gap, without excitons, local fields, phonons or spin–orbit coupling", "program": "dft", "known_error": "In our tests on three crystals of molecules or rare-gas atoms the refractive index was 6 to 9% too high, partly because their relaxed cells are denser than the measured ones."}, "notes": ["Local fields, which are strong in a molecule or a molecular ion, would lower the index most along its bonds, and can halve the birefringence.", "The onsets rest on HSE06's gap, which is too narrow in such crystals, and leave out excitons, which lower a real edge and so take back much of that error, or reverse it. In our two tests, that gap lay 0.3 and 0.4 eV above the measured edge of absorption.", "Coordinates of k are in the reciprocal axes of the conventional cell.", "The remaining notes are on the crystal's structure and ground state.", "In a crystal of molecules, the gap in r²SCAN+rVV10 was typically 35 to 45% narrower than by G₀W₀ in our tests."], "structure": {"cell": {"a": 5.607, "b": 3.606, "c": 10.168, "beta": 97.26}, "sites": [["C", "2a", 0, 0.0751, 0], ["C", "2a", 0.3305, 0.1528, 0.4378], ["C", "2a", 0.3392, 0.1623, 0.5739], ["C", "2a", 0.5269, 0.3008, 0.6656], ["H", "2a", 0.056, 0.0358, 0.794], ["H", "2a", 0.4568, 0.2422, 0.3726], ["H", "2a", 0.8247, 0.2023, 0.9911], ["N", "2a", 0.1142, 0.0023, 0.3933], ["N", "2a", 0.1302, 0.018, 0.6119], ["N", "2a", 0.6808, 0.4162, 0.7414]], "relaxed_in": "r²SCAN+rVV10", "starting_structure": "a measured one from the Crystallography Open Database"}, "values": {"refractive_index_at_long_wavelengths": 1.77, "electronic_permittivity": 3.13, "refractive_index_at_589_nm": 1.81, "refractive_index_at_589_nm_by_polarisation": {"along b": 1.59, "at 36° from a": 1.74, "at 43° from c": 2.07}, "birefringence_at_long_wavelengths": 0.435, "birefringence_at_589_nm": 0.48, "abbe_number": 27, "onset_of_direct_absorption_at_1_per_μm_eV": 5.54, "onset_above_band_gap_eV": 0.13, "onset_of_direct_absorption_at_10_per_μm_eV": 5.54, "direct_absorption_at_589_nm_per_μm": 0, "efficiency_of_an_ideal_solar_cell_0.5_μm_thick_by_direct_absorption_percent": 0.0}, "ground_state": {"method": "r²SCAN+rVV10", "program": "dft", "energy_above_hull_meV_per_atom": 247, "magnetic_order": "none"}, "notes_on_the_results": {"notes": ["Every transition is moved up by 0.88 eV, which makes the least direct gap 5.54 eV, as in HSE06. The band gap in HSE06 is 5.41 eV, and without phonons nothing is absorbed between the two.", "The transition across r²SCAN+rVV10's least direct gap, at a point near k = (0.25, 0.02, −0.25), is allowed: its Kane energy 2|p|²/m is 1.95 eV, as a mean over polarisations. That is summed over the 2 transitions within about 0.03 eV of the lowest.", "Up to 13 eV, the mean ε₂, smoothed by 0.1 eV, has 6 peaks, of which the lowest in energy and the most prominent are 11 at 5.7 eV, 3.9 at 7.0 eV, 2.9 at 9.4 eV and 1.8 at 11.2 eV.", "The remaining notes are on the crystal's structure and ground state.", "Its volume ends 5% smaller than in the measured structure from which it began. The calculation leaves out thermal and zero-point expansion."]}, "run_times": {"this_property": ["HSE06 single point with band energies (20 atoms, 30 k-points, bands at 10 k-points): 11 s on 16 vCPUs (AMD EPYC).", "r²SCAN+rVV10 single point with independent-particle optics (20 atoms, 80 k-points, 84 bands, k·p interpolation between the k-points): 48 s on 4 vCPUs (AMD EPYC).", "r²SCAN+rVV10 single point with independent-particle optics (20 atoms, 80 k-points, 1 k-point for the optics, 34 empty bands): 41 s on 4 vCPUs (AMD EPYC).", "Together these used 8.9 vCPU-minutes."]}}